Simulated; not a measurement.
{"formula": "ZnVO3", "space_group": "P-1", "property": "magnetic ground state among collinear orders", "method": {"name": "r²SCAN", "program": "dft", "known_error": "On insulators without a U in our tests, it told rightly whether a magnet has a net moment or is an antiferromagnet in 124 of 135, missed measured ordered moments by 0.4 μB on average, and gave an order to 9 of 22 that really have none. Its competing phases and elements may have used any of our builds. Put on one zero, their energies agreed within 0.13 meV per atom in nine of ten, but about one magnetic run in fifty ended in another state."}, "notes": ["The moments are spins alone, and a site's is that within a sphere whose radius is about 0.4 of its atom's shortest bond.", "A label such as V2 counts that element's sites, in the structure's order."], "caution": "Some of these results are doubtful; see the notes after them.", "structure": {"cell": {"a": 5.143, "b": 6.088, "c": 6.829, "alpha": 82.7, "beta": 86.11, "gamma": 87.03}, "sites": [["Zn", "2i", 0.2058, 0.1493, 0.2609], ["Zn", "2i", 0.2873, 0.6435, 0.9292], ["V", "2i", 0.2371, 0.2127, 0.7679], ["V", "2i", 0.2552, 0.6157, 0.4151], ["O", "2i", 0.0717, 0.6197, 0.1754], ["O", "2i", 0.1051, 0.2991, 0.4917], ["O", "2i", 0.1433, 0.9433, 0.8013], ["O", "2i", 0.3651, 0.2677, 0.0102], ["O", "2i", 0.3967, 0.8696, 0.3484], ["O", "2i", 0.4088, 0.5276, 0.6716]], "relaxed_in": "r²SCAN", "starting_structure": "a calculated one from the Alexandria database"}, "values": {"magnetic_order": "ferromagnetic", "kind_of_order_is_decided_in_this_method": true, "net_moment_μB_per_formula_unit": 1.0, "magnetisation_T": 0.22, "site_moments_μB": {"V2": 0.79, "V1": 0.72, "O5": -0.06, "O3": -0.06}, "list_of_orders_from_another_structure_or_filling": [{"order": "parallel spins", "energy_meV_per_magnetic_atom": 0}, {"order": "spins opposed in none of the V–V pairs at 2.96 Å, none at 4.56 Å and all at 5.01 Å", "energy_meV_per_magnetic_atom": 2.6}, {"order": "spins opposed in none of the V–V pairs at 2.96 Å, all at 4.56 Å and half at 5.01 Å", "energy_meV_per_magnetic_atom": 3.1}, {"order": "spins opposed in 1/4 of the V–V pairs at 2.96 Å, 3/4 at 4.56 Å and 1/4 at 5.01 Å", "energy_meV_per_magnetic_atom": 15.9}, {"order": "spins opposed in all of the V–V pairs at 2.96 Å, none at 4.56 Å and half at 5.01 Å", "energy_meV_per_magnetic_atom": 18.7}]}, "ground_state": {"method": "r²SCAN", "program": "dft", "energy_above_hull_meV_per_atom": 21}, "notes_on_the_results": {"notes": ["By their coarse meshes of k-points, the list's energies can be several meV off.", "The runs in the list of orders had another structure, spin state or filling of the orbitals than the ground state, so their energies don't measure the coupling of its spins.", "The crystal's relaxation began in space group C2/c with 20 atoms in the primitive cell, and didn't keep that symmetry.", "Another structure of this formula, one built by analogy with a form of MgVO₃, in space group Cmcm, lies 15 meV per atom below the crystal.", "This is the lowest state found from 24 collinear starts. The list's distances and energies, per V, are from rougher runs with fewer k-points, on the structure to which parallel spins first relaxed. With the two compared states relaxed and with the full k-points, the best other state (spins opposed in all of the pairs at 2.96 Å, all at 4.56 Å and all at 5.01 Å) lies 6.5 meV per V higher. The list leaves out further states, from +19.4 up.", "Parallel spins gain 46 meV per V by a distortion that changes the crystal's symmetry, to which an opposed order led.", "Another order, which lay 2.6 meV per V above parallel spins in the rougher runs, has no final run on this state's structure. So their lead may be smaller.", "Without a U, the gap in r²SCAN of a compound with moments on an open d shell can be several times too narrow."]}}